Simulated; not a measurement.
{"material": "amorphous Ta₆₁Si₃₉ oxide", "family": "optical oxide films and glasses", "design": {"base": "Ta", "second": "Si", "second_percent": 39, "third": null, "third_percent": 0, "fourth": null, "fourth_percent": 0}, "nominal_atomic_percent": {"O": 69.74, "Si": 11.8, "Ta": 18.46}, "method": "One cell of this glass, which learned potentials quenched from the melt and DFT then relaxed. One cell's values scatter about the glass's. Springs kept the hot anions from pairing. So fast a quench leaves more disorder than a real glass has, and the composition may really crystallise or unmix. VASP then calculated the cells in r²SCAN+rVV10 at one k-point, without spin. A cell counts as relaxed if no force is over 0.15 eV/Å. A learned potential proposes how the ions follow a strain or a field, and directions in which it slides are pinned. That can leave one cell's modulus a fifth too high. The moduli are Voigt's averages, an upper bound. Neighbours are counted within 1.32 times the cation's usual distance to its three nearest anions, and their means are over the cations. The mean bond length averages each kind of bond's median. The formation energy is from the elements' crystals and molecules, whose runs had their own cutoff and k-meshes, with no correction. The electrons' responses are plain r²SCAN's. The spectrum is of independent electrons on a finer mesh, with the empty bands raised by HSE06's shift. Tauc's line is fitted where α is 30,000 to 200,000 per cm, and no gap is given where it ends well below the cells' lowest transitions. The index is at 633 nm, from ε∞ in a finite field, with that spectrum's dispersion.", "check_against_measurements": {"summary": "Against measurements on dense films and bulk glasses of oxides and oxynitrides, this method's mean error, and its root-mean-square error in a change, were: density 1% low and 5% (45 cases); Young's modulus 18% low and 21% (29 cases); index 1% high and 3% (34 cases); dielectric constant κ 3% low and 37% (76 cases); Tauc gap 13% low and 23% (31 cases, and 1 with no value). Over amorphous materials of all sorts, they were 1% high and 2% for 50 bond lengths, and 1% high and 13% for 53 coordination numbers. No formation energy or thermal conductivity was compared.", "properties": {"density": {"bar": "met", "least_change_taken_as_resolved": "12%"}, "Young's modulus": {"bar": "missed, with an error in a change of 21% (23% among films), against a bar of 11% and 64% for predicting no change", "least_change_taken_as_resolved": "26%"}, "refractive index": {"bar": "missed, with an error in a change of 4.1% among films, against a bar of 3.5% and 19% for predicting no change", "least_change_taken_as_resolved": "7%"}, "dielectric constant κ": {"bar": "missed, with an error in a change of 37% (45% among films), against a bar of 15% and 90% for predicting no change", "least_change_taken_as_resolved": "57%"}, "Tauc gap": {"bar": "missed, with an error in a change of 23%, against a bar of 9% and 39% for predicting no change", "least_change_taken_as_resolved": "26%"}, "mean bond length": {"bar": "missed, with an error in a change of 2.7% among films, against a bar of 2% and 22% for predicting no change", "least_change_taken_as_resolved": "4%"}, "mean coordination number": {"bar": "missed, with an error in a change of 13% (15% among films), against a bar of 10% and 69% for predicting no change", "least_change_taken_as_resolved": "17%"}}}, "atoms_in_the_cell": {"O": 69, "Si": 12, "Ta": 18}, "density_g_per_cm3": 5.367, "youngs_modulus_gpa": 85.559, "mean_coordination": 4.833, "mean_bond_length_angstrom": 1.831, "formation_energy_ev_per_atom": -2.985, "bulk_modulus_gpa": 61.412, "shear_modulus_gpa": 33.743, "failures": [], "structure_from_the_learned_potential": {"cubic_cell_side_angstrom": 11.383, "positions_angstrom": {"O": [[11.276, 8.694, 4.981], [11.064, 3.791, 8.54], [3.636, 10.664, 0.973], [7.505, 3.58, 2.925], [3.647, 1.116, 5.74], [2.585, 3.041, 10.874], [6.357, 11.206, 0.174], [10.222, 10.473, 2.981], [1.64, 5.27, 7.521], [0.988, 8.921, 10.519], [0.307, 6.048, 0.765], [9.092, 1.475, 3.569], [3.49, 2.949, 8.081], [4.421, 3.753, 3.025], [5.791, 4.217, 8.292], [7.455, 6.551, 2.493], [2.614, 11.121, 3.377], [5.019, 2.866, 0.63], [2.92, 7.916, 0.81], [9.198, 6.848, 0.271], [10.296, 1.291, 1.313], [2.302, 6.641, 5.298], [1.537, 4.162, 2.103], [6.424, 5.418, 4.65], [10.244, 4.028, 1.914], [3.877, 8.917, 9.783], [5.429, 7.367, 1.073], [7.199, 8.647, 11.089], [8.758, 10.439, 0.636], [7.805, 10.661, 4.133], [1.556, 8.166, 3.218], [10.884, 8.644, 1.318], [5.946, 1.238, 7.2], [10.779, 0.043, 7.804], [9.5, 8.963, 6.979], [7.82, 10.695, 9.447], [10.073, 11.245, 5.412], [7.892, 6.241, 8.61], [5.708, 7.556, 8.301], [9.148, 7.875, 3.734], [3.056, 7.543, 7.679], [7.032, 1.867, 9.504], [10.634, 6.119, 7.371], [4.281, 6.236, 9.709], [5.097, 3.178, 5.906], [7.799, 2.217, 0.692], [10.746, 10.958, 10.501], [2.358, 11.159, 9.954], [1.544, 10.692, 5.965], [1.193, 10.877, 1.161], [6.169, 1.781, 4.409], [2.737, 1.718, 1.785], [1.095, 1.409, 8.74], [11.184, 6.109, 3.214], [8.397, 6.666, 6.017], [3.529, 8.902, 4.884], [6.573, 8.569, 4.97], [0.667, 9.306, 7.967], [6.748, 5.566, 10.954], [0.044, 2.414, 6.056], [7.436, 10.589, 6.729], [4.037, 5.301, 6.759], [4.537, 1.205, 10.015], [8.915, 1.762, 7.53], [3.672, 5.369, 0.982], [5.339, 10.929, 5.274], [9.908, 7.922, 9.422], [3.83, 6.927, 3.119], [0.376, 6.125, 9.707]], "Si": [[7.539, 10.216, 10.986], [5.269, 1.357, 5.716], [3.98, 6.869, 1.496], [6.802, 10.16, 5.3], [2.79, 7.659, 4.125], [4.556, 3.874, 7.274], [4.166, 7.624, 8.85], [2.71, 6.219, 6.793], [2.542, 0.148, 1.813], [9.282, 11.312, 4.029], [0.263, 5.289, 8.35], [0.172, 5.037, 2.007]], "Ta": [[10.556, 10.853, 1.072], [3.28, 3.557, 1.386], [7.535, 0.633, 8.054], [5.979, 3.687, 4.006], [0.613, 10.743, 9.172], [8.998, 2.616, 2.069], [6.154, 1.651, 11.129], [10.865, 2.086, 7.644], [10.934, 7.364, 10.967], [6.138, 5.835, 9.178], [10.991, 8.0, 3.186], [9.234, 7.261, 7.732], [7.314, 6.998, 0.694], [2.894, 1.86, 9.524], [3.127, 10.763, 5.092], [2.721, 9.459, 11.161], [11.052, 9.905, 6.366], [7.551, 7.047, 4.424]]}}, "structure_relaxed_by_dft": {"cubic_cell_side_angstrom": 11.328, "positions_angstrom": {"O": [[11.199, 8.641, 4.944], [11.06, 3.743, 8.493], [3.658, 10.608, 1.042], [7.485, 3.58, 2.914], [3.611, 1.126, 5.727], [2.555, 3.022, 10.815], [6.305, 11.106, 0.146], [10.176, 10.421, 2.971], [1.674, 5.286, 7.514], [0.975, 8.905, 10.464], [0.345, 6.088, 0.842], [9.021, 1.471, 3.557], [3.445, 2.981, 8.015], [4.375, 3.744, 3.007], [5.773, 4.181, 8.262], [7.363, 6.465, 2.5], [2.496, 11.065, 3.409], [4.992, 2.826, 0.627], [2.88, 7.873, 0.782], [9.172, 6.8, 0.302], [10.289, 1.287, 1.329], [2.285, 6.625, 5.26], [1.541, 4.146, 2.125], [6.362, 5.384, 4.683], [10.2, 4.035, 1.881], [3.878, 8.935, 9.742], [5.398, 7.368, 1.021], [7.191, 8.561, 10.988], [8.713, 10.379, 0.628], [7.745, 10.584, 4.08], [1.546, 8.141, 3.173], [10.823, 8.632, 1.299], [5.915, 1.235, 7.185], [10.669, 0.026, 7.777], [9.406, 8.913, 6.947], [7.813, 10.629, 9.379], [9.993, 11.2, 5.401], [7.858, 6.187, 8.603], [5.722, 7.548, 8.284], [9.076, 7.82, 3.676], [3.075, 7.572, 7.62], [7.039, 1.871, 9.463], [10.601, 6.085, 7.357], [4.243, 6.236, 9.652], [5.073, 3.165, 5.872], [7.767, 2.162, 0.696], [10.695, 10.971, 10.447], [2.351, 11.142, 9.923], [1.515, 10.635, 6.011], [1.222, 10.782, 1.124], [6.135, 1.761, 4.378], [2.707, 1.705, 1.795], [1.127, 1.35, 8.589], [11.135, 6.05, 3.286], [8.392, 6.583, 5.981], [3.53, 8.869, 4.84], [6.52, 8.505, 4.981], [0.623, 9.224, 7.937], [6.716, 5.474, 10.94], [0.066, 2.406, 5.949], [7.408, 10.547, 6.677], [4.059, 5.325, 6.711], [4.534, 1.21, 9.916], [8.873, 1.809, 7.44], [3.665, 5.339, 0.933], [5.291, 10.874, 5.252], [9.869, 7.885, 9.391], [3.814, 6.891, 3.077], [0.378, 6.062, 9.708]], "Si": [[7.507, 10.137, 10.905], [5.238, 1.353, 5.699], [3.959, 6.838, 1.452], [6.751, 10.101, 5.266], [2.781, 7.634, 4.083], [4.54, 3.883, 7.23], [4.177, 7.644, 8.808], [2.724, 6.234, 6.755], [2.526, 0.137, 1.848], [9.218, 11.253, 4.007], [0.291, 5.256, 8.327], [0.181, 5.025, 2.043]], "Ta": [[10.511, 10.789, 1.061], [3.258, 3.535, 1.376], [7.528, 0.642, 8.002], [5.946, 3.668, 3.98], [0.608, 10.694, 9.12], [8.969, 2.603, 2.049], [6.124, 1.614, 11.063], [10.829, 2.073, 7.539], [10.902, 7.347, 10.926], [6.098, 5.793, 9.171], [10.928, 7.942, 3.161], [9.177, 7.203, 7.706], [7.282, 6.932, 0.701], [2.877, 1.859, 9.447], [3.088, 10.713, 5.103], [2.711, 9.456, 11.139], [10.965, 9.843, 6.346], [7.494, 6.985, 4.421]]}}, "run_times": ["melt and quench on the learned potential PET-MAD-S 1.6 (with VASP's single points, to correct its pressure), 6 runs (96 to 99 atoms): 4,635 to 9,447 s each on 4 vCPUs (AMD EPYC).", "r²SCAN+rVV10 relaxation in VASP, 6 runs (96 to 99 atoms): 277 to 2,237 s each on 16 vCPUs (AMD EPYC, Intel Xeon).", "r²SCAN response to a field in VASP, 4 runs (96 to 99 atoms): 1,302 to 2,199 s each on 16 vCPUs (AMD EPYC, Intel Xeon).", "r²SCAN+rVV10 force constants in VASP, 4 runs (96 to 99 atoms): 519 to 772 s each on 16 vCPUs (AMD EPYC, Intel Xeon).", "r²SCAN+rVV10 elastic constants in VASP, 6 runs (96 to 99 atoms): 860 to 1,251 s each on 16 vCPUs (AMD EPYC, Intel Xeon).", "HSE06 levels in VASP, 4 runs (96 to 99 atoms): 177 to 342 s each on 16 vCPUs (AMD EPYC, Intel Xeon).", "r²SCAN optical spectrum in VASP, 4 runs (96 to 99 atoms): 544 to 957 s each on 16 vCPUs (AMD EPYC, Intel Xeon).", "r²SCAN response to a field in VASP (again, by damped steps, as the Born charges had missed their sum rule), 2 runs (96 to 99 atoms): 2,467 to 2,967 s each on 16 vCPUs (Intel Xeon)."]}